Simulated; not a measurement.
{"formula": "NbSe2", "space_group": "R3m", "property": "orbital make-up of the electronic states", "method": {"name": "r²SCAN+rVV10, with Löwdin's projections of the states", "program": "our DFT code", "known_error": "In our tests on 61 crystals, our DFT code and VASP agreed within 0.05 eV on a centre and 1 point on a share nine times in ten, but another choice of orbitals often changes a share by 10 to 60% of itself, and typically moves a centre by 0.1 eV, or by 0.3 for an early metal's d and 0.7 for a metal's p."}, "notes": ["Our DFT code projects the states on free atoms' orbitals, made orthogonal by Löwdin's method, and our own script averages over energy, so counts and shares are approximate.", "A shell's centre is the mean energy of the middle 80% of its filled states, over all its element's atoms, and its marks are the means around their 10% and 90% points. Its count includes its share of the bonds, so a formally empty shell has one too.", "Energies are from the Fermi level, and states are counted down to −17 eV. A shell may have gaps between its marks, so its centre is a mean and needn't be a level. Weight in a distant band can pull a mark far out, and the centre too.", "Densities of states are of both spins, and are converged to about 5%, except beside narrow peaks and in dips. Those at the Fermi level are averaged over about 0.1 eV, so beside a steep edge they take in its tail.", "The rest of the states lies in shells that aren't named, such as most elements' outer s, or in no orbital, as between the atoms. Most metals' empty p shells aren't projected on, so their neighbours' counts and shares take in part of that weight.", "These states are calculated without spin–orbit coupling, which would split Se 4p.", "The remaining notes are on the crystal's structure and ground state.", "r²SCAN+rVV10 can give a metal moments that are too large, or that the real one lacks, and can choose the wrong order."], "caution": "The crystal's structure or ground state is in some doubt; see the notes after the results.", "structure": {"cell": {"a": 3.473, "c": 19.378}, "sites": [["Nb", "3a", 0, 0, 0], ["Se", "3a", 0, 0, 0.2474], ["Se", "3a", 0, 0, 0.4196]], "relaxed_in": "r²SCAN+rVV10", "starting_structure": "a measured one from the Crystallography Open Database"}, "values": {"filled_shells": {"Nb 4d": {"electrons_per_atom": 4.1, "centre_eV": null, "lower_mark_eV": null, "upper_mark_eV": -0.7}, "Se 4p": {"electrons_per_atom": 4.3, "centre_eV": -3.05, "lower_mark_eV": -5.0, "upper_mark_eV": -1.3}}, "states_at_the_fermi_level_per_eV_per_atom": 0.36, "mean_states_per_eV_per_atom_in_ranges_from_the_fermi_level": {"−1.5 to 0 eV": 0.48, "−0.3 to 0 eV": 0.15, "0 to 0.3 eV": 0.63, "0 to 1.5 eV": 0.23}, "shares_at_the_fermi_level_percent": {"Nb 4d": 75, "Se 4p": 19, "the rest": 6}, "states_at_the_fermi_level_per_eV_per_atom_of_its_element": {"Nb 4d": 0.82, "Se 4p": 0.1}}, "ground_state": {"method": "r²SCAN+rVV10", "program": "our DFT code", "energy_above_hull_meV_per_atom": 0, "magnetic_order": "ferromagnetic", "kind_of_order_is_decided_in_this_method": false}, "notes_on_the_results": {"notes": ["Part of Nb 4d lies far down, among the s bands, which pull its lower mark down to −8.2 eV, and can pull its centre too, which comes out at −2.95 eV, so neither is given as a value.", "Within 1.5 eV of the Fermi level the density of states, per eV and atom and averaged over about 0.1 eV, is highest (1.10) at the lower end of that range. Within 1.5 eV of the Fermi level it is lowest (0.030) at +1.15 eV.", "The remaining notes are on the crystal's structure and ground state.", "The magnetic order is undecided, since the lowest states are too close to rank with confidence.", "The gap depends on the order: in r²SCAN+rVV10 and on the same k-points, another state, with opposed spins and no net moment, has a gap of 0.26 eV."]}, "run_times": {"this_property": ["Our DFT code, r²SCAN+rVV10 single point with density of states (3 atoms, 12×12×12 k-mesh, 22×22×22 k-mesh for the density of states, spin-polarised): 45 s on 16 vCPUs (AMD EPYC)."]}}